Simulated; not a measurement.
{"formula": "Hf6C5O", "space_group": "C2/m", "property": "relaxed structure and formation energy", "method": {"name": "r²SCAN", "program": "dft", "known_error": "On alloys and other crystals with few anions or none in our tests, it missed measured formation enthalpies by 0.05 eV per atom and volumes by 1.5% on average. Its competing phases and elements may have used any of our builds. Put on one zero, their energies agreed within 0.13 meV per atom in nine of ten, but about one magnetic run in fifty ended in another state."}, "notes": ["A learned potential took the relaxation's first steps, and DFT finished it. No distortion of lower symmetry was looked for, except any that an order of spins or orbitals brings, so the crystal may be unstable against one.", "The values with spin–orbit coupling rest on a further run, with no atom moved. All the others leave it out.", "The hull is built from a list of measured and predicted phases of these elements, in the same method. Most of those were relaxed by a learned potential and then loosely by DFT, which in a few left the potential's cell as it was.", "In our tests the cohesive energies of 22 transition metals missed by 0.4 eV per atom on average, and a compound carries its elements' errors in proportion.", "The states at the Fermi level are averaged over about 0.1 eV.", "A label such as Hf1 counts that element's sites, in the structure's order.", "The formation energy is relative to hcp Hf, graphite and O₂ molecules.", "Our list of phases has no other structure of this formula, so none was compared."], "values": {"formation_energy_eV_per_atom": -1.422, "energy_above_hull_meV_per_atom": 0, "cohesive_energy_eV_per_atom": 8.01, "band_gap_eV": 0.0, "states_at_fermi_level_per_eV_per_atom": 0.18, "unenhanced_sommerfeld_coefficient_mJ_per_K2_per_mol_of_atoms": 0.43, "density_g_per_cm3": 12.81, "volume_Å3_per_atom": 12.39, "magnetic_order": "none", "formation_energy_with_spin_orbit_eV_per_atom": -1.42, "band_gap_with_spin_orbit_eV": 0.0, "states_at_fermi_level_with_spin_orbit_per_eV_per_atom": 0.19, "dimensions_of_bonding": 3, "is_polar": false, "nearest_neighbours_Å": {"Hf–C": 2.25, "Hf–O": 2.36}, "neighbours": {"Hf1": "5 C (1 at 2.25, 2 at 2.31 and 2 at 2.32 Å) and 1 O at 2.38 Å [HfC₅O octahedron]", "Hf2": "5 C at 2.26 to 2.33 Å and 1 O at 2.36 Å [HfC₅O octahedron]", "C1": "6 Hf (2 at 2.25 and 4 at 2.32 Å)", "C2": "6 Hf (2 at 2.26, 2 at 2.31 and 2 at 2.33 Å)", "C3": "6 Hf (2 at 2.30, 2 at 2.31 and 2 at 2.32 Å)", "O": "6 Hf (4 at 2.36 and 2 at 2.38 Å)"}, "shortest_distances_of_other_pairs_Å": {"Hf–Hf": 3.21}, "lowest_mixture_of_other_formulas": [{"formula": "Hf10C9O", "space_group": "P-1", "share_of_atoms": 0.614, "formation_energy_eV_per_atom": -1.297, "structure_is_from": "our own calculations"}, {"formula": "Hf10C8O", "space_group": "P-1", "share_of_atoms": 0.333, "formation_energy_eV_per_atom": -1.264, "structure_is_from": "our own calculations"}, {"formula": "HfO2", "space_group": "P2_1/c", "share_of_atoms": 0.053, "formation_energy_eV_per_atom": -3.802, "structure_is_from": "the Materials Project"}], "energy_above_that_mixture_meV_per_atom": -4}, "structure": {"cell": {"a": 5.67, "b": 9.816, "c": 5.668, "beta": 109.55}, "sites": [["Hf", "4i", 0.2434, 0, 0.7581], ["Hf", "8j", 0.2446, 0.1711, 0.2469], ["C", "2a", 0, 0, 0], ["C", "4g", 0, 0.3332, 0], ["C", "4h", 0, 0.1671, 0.5], ["O", "2d", 0, 0.5, 0.5]], "relaxed_in": "r²SCAN", "before_relaxation": {"source": "a calculated one from the Alexandria database", "space_group": "C2/m", "cell": {"a": 5.683, "b": 9.848, "c": 5.679, "beta": 109.54}, "sites": [["Hf", "4i", 0.2436, 0, 0.7574], ["Hf", "8j", 0.2446, 0.1709, 0.2467], ["C", "2a", 0, 0, 0], ["C", "4g", 0, 0.3333, 0], ["C", "4h", 0, 0.1671, 0.5], ["O", "2d", 0, 0.5, 0.5]]}}, "notes_on_the_results": {"notes": ["Through its 5 C and 1 O, each Hf shares edges with 12 Hf, and corners with 6 Hf (Hf–C/O–Hf 178 to 180°).", "The relaxed crystal is itself among the listed phases, one from Alexandria.", "No lower state came from starting with parallel spins."]}, "run_times": {"relaxation_and_ground_state": ["The learned potential PET-MAD, first guess at the structure, which DFT may not use (12 atoms): 11 s on 4 vCPUs (Intel Xeon).", "r²SCAN single point, 2 runs (12 atoms): 15 s (6×6×6 k-mesh, light settings) and 16 s (4×4×4 k-mesh, spin-polarised) on 4 vCPUs (AMD EPYC).", "r²SCAN single point, 3 runs (12 atoms): from 9 s (6×6×6 k-mesh, spin-polarised, light settings) to 10 s (576 k-points) on 16 vCPUs (AMD EPYC), summing to 28 s.", "r²SCAN relaxation, 2 runs (12 atoms): 13 s (294 k-points, 5 steps) and 18 s (576 k-points, 3 steps) on 16 vCPUs (AMD EPYC).", "r²SCAN single point with band energies (12 atoms, 288 k-points, bands at 454 k-points): 22 s on 16 vCPUs (AMD EPYC).", "r²SCAN single point with density of states (12 atoms, 5×5×5 k-mesh, 10×10×10 k-mesh for the density of states): 9 s on 16 vCPUs (AMD EPYC).", "r²SCAN+SOC single point with density of states (12 atoms, 5×5×5 k-mesh, 10×10×10 k-mesh for the density of states): 45 s on 16 vCPUs (AMD EPYC).", "Together these used 39 vCPU-minutes."]}}